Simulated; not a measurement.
{"formula": "NaLiS", "space_group": "P4/nmm", "property": "refractive index and optical absorption", "method": {"name": "r²SCAN by independent particles, moved to HSE06's gap, without excitons, local fields, phonons or spin–orbit coupling", "program": "dft", "known_error": "In our tests on 54 crystals with direct gaps over 1.2 eV, it missed the refractive index measured below the gap by 3% on average, while Abbe numbers were about a quarter too high, and absorption near the edge was often only half the measured."}, "notes": ["The remaining notes are on the crystal's structure and ground state.", "The gap in r²SCAN is typically 20 to 30% too narrow, by our tests."], "values": {"refractive_index_at_long_wavelengths": 1.94, "electronic_permittivity": 3.75, "refractive_index_at_589_nm": 2.0, "refractive_index_at_589_nm_by_polarisation": {"across c": 1.99, "along c": 2.01}, "birefringence_at_long_wavelengths": 0.018, "birefringence_at_589_nm": 0.021, "abbe_number": 22, "onset_of_direct_absorption_at_1_per_μm_eV": 4.24, "onset_above_band_gap_eV": 0.03, "onset_of_direct_absorption_at_10_per_μm_eV": 5.01, "direct_absorption_at_589_nm_per_μm": 0, "efficiency_of_an_ideal_solar_cell_0.5_μm_thick_by_direct_absorption_percent": 0.0}, "structure": {"origin_choice": 2, "cell": {"a": 4.011, "c": 6.495}, "sites": [["Na", "2c", 0.25, 0.25, 0.3509], ["Li", "2a", 0.75, 0.25, 0], ["S", "2c", 0.25, 0.25, 0.783]], "relaxed_in": "r²SCAN", "starting_structure": "a calculated one from the Materials Project"}, "ground_state": {"method": "r²SCAN", "program": "dft", "energy_above_hull_meV_per_atom": 0, "magnetic_order": "none"}, "notes_on_the_results": {"notes": ["Every transition is moved up by 0.33 eV, which makes the least direct gap 4.21 eV, as in HSE06. That is also its band gap.", "The transition across r²SCAN's least direct gap, at Γ, is allowed: its Kane energy 2|p|²/m is 5.63 eV, as a mean over polarisations (8.4 across c and 0.00 along c). That is summed over the 2 transitions within about 0.03 eV of the lowest.", "Some polarisation reaches 1 per μm at 4.22 eV, and at 4.49 eV all of them do, a spread of 0.27 eV. By axis, it is first reached at 4.22 eV across c and 4.49 eV along c.", "Up to 11 eV, the mean ε₂, smoothed, has peaks of 8.9 at 6.4 eV and 6.6 at 8.0 eV.", "The onsets share the error of HSE06's gap. In our tests on crystals other than halides to which it gave 4 to 6 eV, HSE06 missed 14 measured band gaps by 0.4 eV on average, nearly always too narrow, and 28 edges of absorption by as much, either way."]}, "run_times": {"this_property": ["HSE06 single point with band energies (6 atoms, 75 k-points, bands at 4 k-points): 6 s on 16 vCPUs (AMD EPYC).", "r²SCAN single point with independent-particle optics, 2 runs (6 atoms, 150 k-points): 4 s (1 k-point for the optics, 13 empty bands) and 14 s (22 empty bands) on 4 vCPUs (AMD EPYC).", "Together these used 2.8 vCPU-minutes."]}}